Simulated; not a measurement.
{"formula": "TlScSe2", "space_group": "R-3m", "property": "large polarons", "method": {"name": "r²SCAN+rVV10, by Fröhlich's model and Feynman's solution of it, from the band masses, the Born charges and the vibrations at Γ, with the response to a field in r²SCAN", "program": "dft", "known_error": "In our tests on six simple semiconductors and halides, the electrons' coupling lay within 20% of the value that follows from measurements in five (listed by Devreese, arXiv:cond-mat/0004497) and was half of it in CuCl (whose measured phonon we took from memory), and holes, edges of d or f bands and compounds of Pb, Bi or Po weren't tested."}, "notes": ["Spin–orbit coupling is left out. Where an edge is made of the levels of Tl or Se, other than s levels, it can change that carrier's mass severalfold, and the other values change with the mass.", "Masses are in electron masses, at the polar phonons' energy from each band edge, and α is the Fröhlich coupling. The model leaves out short-range forces, which can trap a carrier whatever its α.", "Here k is in the reciprocal vectors of the cell that is given.", "The remaining notes are on the crystal's structure and ground state.", "Without spin–orbit coupling, a narrow gap in r²SCAN+rVV10 of a compound of Sb, Te, Hg or Tl can be too wide as well as too narrow.", "With spin–orbit coupling a gap in r²SCAN+rVV10 is usually too narrow, so it needn't be nearer the real one than the gap without."], "caution": "Some of these results are doubtful; see the notes after them.", "values": {"electron_frohlich_coupling": null, "electron_polaron_binding_meV": null, "electron_polaron_mass_m_e": null, "hole_frohlich_coupling": 0.981, "hole_polaron_binding_meV": 23, "hole_polaron_mass_m_e": 0.31, "mean_longitudinal_polar_phonon_meV": 23}, "structure": {"cell": {"a": 3.931, "c": 22.995}, "sites": [["Tl", "3a", 0, 0, 0], ["Sc", "3b", 0, 0, 0.5], ["Se", "6c", 0, 0, 0.232]], "relaxed_in": "r²SCAN+rVV10", "starting_structure": "a calculated one from the Materials Project"}, "ground_state": {"method": "r²SCAN+rVV10", "program": "dft", "energy_above_hull_meV_per_atom": 0, "magnetic_order": "none"}, "notes_on_the_results": {"notes": ["ε∞ is 8.95 and ε₀ is 25.7, and 1/ε∞ − 1/ε₀, as a mean over directions, is 0.0727. The longitudinal polar modes that screen most lie between 10 and 36 meV. One mean stands for them only roughly.", "Electrons, at the zone-boundary point k = (0.5, 0, 0.5): the conductivity mass is 0.85, and α uses ⟨√m⟩² = 1.0. Summed over the polar modes, α is 1.89, and with a mean phonon of 22 meV the length √(ħ/2mω) is 12.9 Å. The polaron is bound by 43.0 meV, and its mass is 1.3. With the band's anisotropy, the coupling is taken to add to the polaron's mass as α = 2.29 would in a round band. By direction and band, the masses run from about 0.48 to 4.1 or more, so one mass stands for them only roughly. None of these numbers for the electrons counts as a value, since in r²SCAN+rVV10 another valley at a point near k = (0, 0.5, 1), or a flat stretch of the band, lies within 0.05 eV of their edge, and the model leaves that out.", "Holes, at the zone-boundary point k = (0, 0, 1.5): the conductivity mass is 0.25, and α uses ⟨√m⟩² = 0.29. Summed over the polar modes, α is 0.98, and with a mean phonon of 23 meV the length √(ħ/2mω) is 23.8 Å. The polaron is bound by 23.2 meV, and its mass is 0.31. With the band's anisotropy, the coupling is taken to add to the polaron's mass as α = 1.19 would in a round band. By direction and band, the masses run from about 0.12 to 0.50 or more, so one mass stands for them only roughly.", "With so narrow a calculated gap, ε∞ and a light band's mass can be far off, and the polarons' values with them."]}, "run_times": {"this_property": ["r²SCAN+rVV10 finite-difference Γ-point phonons with their ground state (4 atoms, 256 k-points): 11 s on 16 vCPUs (AMD EPYC).", "r²SCAN DFPT permittivity and Born charges with their ground state (4 atoms, 256 k-points, further k-points of its own for the field's response): 58 s on 4 vCPUs (AMD EPYC).", "r²SCAN+rVV10 single point with band energies, 5 runs (4 atoms, 256 k-points): from 6 s (bands at 17 k-points) to 8 s (bands at 56 k-points) on 4 vCPUs (AMD EPYC), summing to 35 s.", "Together these used 9.1 vCPU-minutes."]}}